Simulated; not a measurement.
{"formula": "C8H12Cd2O11", "space_group": "P-1", "property": "band gap under pressure", "method": {"name": "r²SCAN+rVV10, from cells of slightly less and more volume with the shape and atoms relaxed, at 0 K", "program": "dft", "known_error": "In our tests of r²SCAN on nine mostly stiff crystals without moments, the gap's dE/d ln V was on average 1.0 eV from the measured one and its dE/dP 7 meV per GPa, though a soft crystal's error per GPa can be many times that."}, "notes": ["The remaining notes are on the crystal's structure and ground state.", "The gap in r²SCAN+rVV10 is typically 20 to 30% too narrow, by our tests."], "caution": "Some of these results are doubtful; see the notes after them.", "values": {"gap_slope_with_pressure_meV_per_GPa": null, "gap_slope_with_log_volume_eV": null, "least_direct_gap_slope_with_log_volume_eV": null, "hydrostatic_bulk_modulus_GPa": 30.5}, "structure": {"cell": {"a": 7.433, "b": 7.862, "c": 11.613, "alpha": 72.68, "beta": 86.64, "gamma": 66.64}, "sites": [["Cd", "2i", 0.0111, 0.3211, 0.2672], ["Cd", "2i", 0.39, 0.8555, 0.7409], ["H", "2i", 0.0209, 0.1361, 0.6412], ["H", "2i", 0.0821, 0.1252, 0.9033], ["H", "2i", 0.1268, 0.2803, 0.6142], ["H", "2i", 0.2217, 0.3459, 0.9348], ["H", "2i", 0.234, 0.8522, 0.1663], ["H", "2i", 0.3401, 0.8088, 0.0312], ["H", "2i", 0.3661, 0.4394, 0.8662], ["H", "2i", 0.3474, 0.5734, 0.395], ["H", "2i", 0.3935, 0.0654, 0.1037], ["H", "2i", 0.4113, 0.13, 0.8619], ["H", "2i", 0.4308, 0.2576, 0.6536], ["H", "2i", 0.431, 0.2335, 0.5086], ["C", "2i", 0.0102, 0.8053, 0.9329], ["C", "2i", 0.0252, 0.8911, 0.0308], ["C", "2i", 0.2308, 0.7889, 0.0944], ["C", "2i", 0.2575, 0.634, 0.5602], ["C", "2i", 0.2806, 0.5756, 0.1567], ["C", "2i", 0.3127, 0.959, 0.3777], ["C", "2i", 0.4117, 0.5957, 0.4689], ["C", "2i", 0.4776, 0.7627, 0.4226], ["O", "2i", 0.1338, 0.2398, 0.0747], ["O", "2i", 0.1281, 0.566, 0.5691], ["O", "2i", 0.146, 0.5341, 0.2099], ["O", "2i", 0.1398, 0.7855, 0.8573], ["O", "2i", 0.1426, 0.9749, 0.3557], ["O", "2i", 0.1404, 0.1498, 0.6592], ["O", "2i", 0.2762, 0.3794, 0.8562], ["O", "2i", 0.2663, 0.7296, 0.6286], ["O", "2i", 0.3492, 0.1102, 0.3584], ["O", "2i", 0.4553, 0.4575, 0.1526], ["O", "2i", 0.4671, 0.99, 0.8709]], "relaxed_in": "r²SCAN+rVV10", "starting_structure": "a measured one from the Crystallography Open Database"}, "ground_state": {"method": "r²SCAN+rVV10", "program": "dft", "energy_above_hull_meV_per_atom": 87, "band_gap_eV": 4.89, "magnetic_order": "none"}, "notes_on_the_results": {"notes": ["With 2% less and more volume (steps of 0.02 in ln V), and the shape and atoms relaxed, the pressure changes by +0.67 and −0.56 GPa, which is a bulk modulus of 30.5 GPa. Each 1% of volume changes a by 0.23%, b by 0.24% and c by 0.68%, and the angles too.", "The r²SCAN+rVV10 gap changes by −15 meV when squeezed and by −31 meV when stretched. Those make no single slope. The squeezed side alone gives a dE/d ln V of 0.74 eV and the stretched side −1.56, and neither counts as a result.", "The least direct gap changes by −15 meV when squeezed and by −32 meV when stretched. Those make no single slope. The squeezed side alone gives a dE/d ln V of 0.75 eV and the stretched side −1.58, and neither counts as a result."]}, "run_times": {"this_property": ["r²SCAN+rVV10 relaxation in a fixed cell, 11 runs (66 atoms, 75 k-points): from 35 s (3 steps) to 6.2 min (9 steps) on 16 vCPUs, summing to 29 min.", "r²SCAN+rVV10 single point with band energies, 3 runs (66 atoms, 18 k-points): from 36 s (bands at 39 k-points) to 56 s (bands at 38 k-points) on 16 vCPUs (Intel Xeon), summing to 2.4 min.", "Together these used 8.5 vCPU-hours."]}}